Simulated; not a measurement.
{"formula": "LaAu6Ga4", "space_group": "P-6m2", "property": "relaxed structure and formation energy", "method": {"name": "r²SCAN", "program": "our DFT code", "known_error": "On alloys and other crystals with few anions or none in our tests, it missed measured formation enthalpies by 0.05 eV per atom and volumes by 1.5% on average. Its competing phases and elements may have used any of our builds. Put on one zero, their energies agreed within 0.13 meV per atom in nine of ten, but about one magnetic run in fifty ended in another state."}, "notes": ["A learned potential took the relaxation's first steps, and DFT finished it. No distortion of lower symmetry was looked for, except any that an order of spins or orbitals brings, so the crystal may be unstable against one.", "The values with spin–orbit coupling rest on a further run, with no atom moved. All the others leave it out. In our tests on six compounds, our DFT code and VASP differed by 0.01 eV per atom on average in the coupling's effect on the formation energy.", "The hull is built from a list of measured and predicted phases of these elements, in the same method. Most of those were relaxed by a learned potential and then loosely by DFT, which in a few left the potential's cell as it was.", "In our tests the cohesive energies of 22 transition metals missed by 0.4 eV per atom on average, and a compound carries its elements' errors in proportion.", "The states at the Fermi level are averaged over about 0.1 eV.", "A label such as Au1 counts that element's sites, in the structure's order.", "The formation energy is relative to double hcp La, fcc Au and α-Ga.", "Our list of phases has no other structure of this formula, so none was compared."], "values": {"formation_energy_eV_per_atom": -0.437, "energy_above_hull_meV_per_atom": 9, "cohesive_energy_eV_per_atom": 3.69, "band_gap_eV": 0.0, "states_at_fermi_level_per_eV_per_atom": 0.35, "unenhanced_sommerfeld_coefficient_mJ_per_K2_per_mol_of_atoms": 0.83, "density_g_per_cm3": 12.92, "volume_Å3_per_atom": 18.69, "magnetic_order": "none", "formation_energy_with_spin_orbit_eV_per_atom": -0.449, "band_gap_with_spin_orbit_eV": 0.0, "states_at_fermi_level_with_spin_orbit_per_eV_per_atom": 0.35, "dimensions_of_bonding": 3, "is_polar": false, "nearest_neighbours_Å": {"Au–Ga": 2.55, "La–Au": 3.33}, "neighbours": {"La": "12 Au (6 at 3.33 and 6 at 3.74 Å) and 6 Ga at 3.36 Å", "Au1": "5 Ga (1 at 2.60 and 4 at 2.74 Å), 6 Au (2 at 2.91 and 4 at 3.15 Å) and 2 La at 3.74 Å", "Au2": "4 Ga (2 at 2.55 and 2 at 2.78 Å), 6 Au (2 at 3.03 and 4 at 3.15 Å) and 2 La at 3.33 Å [distorted cuboctahedron]", "Ga1": "9 Au (3 at 2.60 and 6 at 2.78 Å)", "Ga2": "6 Au (2 at 2.55 and 4 at 2.74 Å), 2 Ga at 2.96 Å and 2 La at 3.36 Å"}, "lowest_mixture_of_other_formulas": [{"formula": "AuGa", "space_group": "Pnma", "share_of_atoms": 0.481, "formation_energy_eV_per_atom": -0.219, "structure_is_from": "the Materials Project"}, {"formula": "LaAu3Ga3", "space_group": "Pmmn", "share_of_atoms": 0.287, "formation_energy_eV_per_atom": -0.613, "structure_is_by_analogy": true}, {"formula": "La14Au51", "space_group": "P-6", "share_of_atoms": 0.232, "formation_energy_eV_per_atom": -0.712, "structure_is_from": "the Materials Project"}], "energy_above_that_mixture_meV_per_atom": 9}, "structure": {"cell": {"a": 7.422, "c": 4.309}, "sites": [["La", "1a", 0, 0, 0], ["Au", "3j", 0.5359, 0.4641, 0], ["Au", "3k", 0.1972, 0.8028, 0.5], ["Ga", "1c", "1/3", "2/3", 0], ["Ga", "3k", 0.7998, 0.2002, 0.5]], "relaxed_in": "r²SCAN", "before_relaxation": {"source": "a calculated one from the Alexandria database", "space_group": "P-6m2", "cell": {"a": 7.5, "c": 4.353}, "sites": [["La", "1a", 0, 0, 0], ["Au", "3j", 0.5357, 0.4643, 0], ["Au", "3k", 0.1963, 0.8037, 0.5], ["Ga", "1c", "1/3", "2/3", 0], ["Ga", "3k", 0.8005, 0.1995, 0.5]]}}, "notes_on_the_results": {"notes": ["The relaxed crystal is itself among the listed phases, one from Alexandria.", "No lower state came from starting with parallel spins."]}, "run_times": {"relaxation_and_ground_state": ["The learned potential PET-MAD, first guess at the structure, which DFT may not use (11 atoms): 10 s on 4 vCPUs (Intel Xeon).", "Our DFT code, r²SCAN single point, 5 runs (11 atoms): from 14 s (200 k-points, light settings) to 30 s (588 k-points) on 4 vCPUs (AMD EPYC), summing to 1.8 min.", "Our DFT code, r²SCAN relaxation (11 atoms, 225 k-points, 5 steps): 11 s on 16 vCPUs (AMD EPYC).", "Our DFT code, r²SCAN single point with band energies (11 atoms, 243 k-points, bands at 116 k-points): 15 s on 16 vCPUs (AMD EPYC).", "Our DFT code, r²SCAN single point with density of states (11 atoms, 112 k-points, 896-point k-mesh for the density of states): 28 s on 4 vCPUs (AMD EPYC).", "Our DFT code, r²SCAN+SOC single point with density of states (11 atoms, 112 k-points, 896-point k-mesh for the density of states): 32 s on 16 vCPUs (AMD EPYC).", "Together these used 25 vCPU-minutes."]}}